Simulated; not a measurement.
{"formula": "Na6Au2Ga", "space_group": "R-3m", "property": "electric field gradients and quadrupole couplings", "method": {"name": "r²SCAN", "program": "dft", "known_error": "These runs use's own PAW data, which differ from the ground state's."}, "notes": ["The gradients are for atoms at rest. Vzz is the tensor's principal value of largest size. A coupling is the size of eQVzz/h, for the isotope's tabulated quadrupole moment Q (Stone, IAEA, INDC(NDS)-0833, 2021). A site's number counts its element's sites in the structure's order.", "Spin–orbit coupling is left out, which can move the gradients at and beside Au. In our tests it moved some heavy elements' by next to nothing, and Bi's in Bi₂Se₃ by over half."], "caution": "Some of these results are doubtful; see the notes after them.", "structure": {"cell": {"a": 5.194, "c": 29.008}, "sites": [["Na", "6c", 0, 0, 0.19], ["Na", "6c", 0, 0, 0.2999], ["Na", "6c", 0, 0, 0.4208], ["Au", "6c", 0, 0, 0.0858], ["Ga", "3a", 0, 0, 0]], "relaxed_in": "r²SCAN", "starting_structure": "a calculated one from the Alexandria database"}, "values": {"sites": {"Na1": {"Vzz_1e21_V_per_m2": -0.56, "asymmetry": 0.0, "isotope": "23Na", "quadrupole_coupling_size_MHz": 1.4, "highest_NQR_line_MHz": 0.7}, "Na2": {"Vzz_1e21_V_per_m2": 0.99, "asymmetry": 0.0, "isotope": "23Na", "quadrupole_coupling_size_MHz": 2.49, "highest_NQR_line_MHz": 1.24}, "Na3": {"Vzz_1e21_V_per_m2": 1.18, "asymmetry": 0.0, "isotope": "23Na", "quadrupole_coupling_size_MHz": 2.97, "highest_NQR_line_MHz": 1.48}, "Au": {"Vzz_1e21_V_per_m2": -4.44, "asymmetry": 0.0, "Vzz_axis": "along c (towards a neighbouring Ga)", "isotope": "197Au", "quadrupole_coupling_size_MHz": 58.7, "highest_NQR_line_MHz": 29.4}, "Ga": {"Vzz_1e21_V_per_m2": -5.68, "asymmetry": 0.0, "isotope": "69Ga", "quadrupole_coupling_size_MHz": 23.5, "highest_NQR_line_MHz": 11.7}}}, "ground_state": {"method": "r²SCAN", "program": "dft", "energy_above_hull_meV_per_atom": 22, "magnetic_order": "none"}, "notes_on_the_results": {"notes": ["At Au, a coarser mesh of k-points changes the gradient by 7%.", "By Löwdin's projections in the DFT code, Au's d orbitals hold 9.82 electrons, and dxy + dx²−y² − (dxz + dyz)/2 − dz² is +0.08, with z along the axis of Vzz. These counts move charge from anions to cations, so they compare only between sites with like neighbours, and to about 0.03 electron. A positive imbalance makes Vzz more positive, but uneven p orbitals, which aren't counted, often outweigh it.", "The gradient at Au is less sure than the known error says. Those of linear gold(I) were 11 to 38% too small, and those of square-planar gold(III) up to 1.9 mm/s off, most of all where the measured one is near zero.", "At Na1, Na2, Na3 and Ga, a coarser mesh of k-points may change the gradient by up to a quarter, or by 0.04 × 10²¹ V/m² where it is small."]}, "run_times": {"this_property": ["r²SCAN single point with electric field gradients (9 atoms, 2,048 k-points): 53 s on 4 vCPUs (Intel Xeon).", "r²SCAN single point with electric field gradients on a coarser k-mesh as a check (9 atoms, 864 k-points): 32 s on 4 vCPUs (Intel Xeon).", "r²SCAN single point (9 atoms, 400 k-points): 30 s on 4 vCPUs (Intel Xeon).", "Together these used 7.7 vCPU-minutes."]}}